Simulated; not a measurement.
{"formula": "CuSbS2", "space_group": "Pnma", "property": "the gap in a hybrid made for molecules, with unscreened exchange at long range", "method": {"name": "a long-range corrected hybrid, starting from the crystal as relaxed in r²SCAN+rVV10", "program": "dft", "settings": {"hybrid": "LC-wPBE"}, "run_in": "LC-ωPBE", "as_run": ["The DFT code calculated the crystal as relaxed in r²SCAN+rVV10, with no atom moved, in LC-ωPBE, which has no exact exchange at short range and 100% at long range, on PBE."], "in_general": "CAM-B3LYP (Yanai et al., 2004) and LC-ωPBE (Vydrov and Scuseria, 2006) lack a crystal's screening. Spin–orbit coupling and zero-point motion are left out. Allowing for those, in our tests CAM-B3LYP's gaps were 1 to 3 eV too wide in semiconductors and main-group oxides, and LC-ωPBE's 4 to 5, reaching 5 and 7 with partly filled d shells. CAM-B3LYP was within about 1 eV in alkali halides and alkaline-earth fluorides. The DFT code gives the levels and the moments. Our own scripts find the band edges, taking levels between the k-mesh's points from a like hybrid of shorter range."}, "notes": ["The DFT code calculated the crystal as relaxed in r²SCAN+rVV10, with no atom moved, in LC-ωPBE, which has no exact exchange at short range and 100% at long range, on PBE."], "structure": {"cell": {"a": 6.045, "b": 3.772, "c": 14.409}, "sites": [["Cu", "4c", 0.2458, 0.25, 0.1736], ["Sb", "4c", 0.2738, 0.25, 0.9364], ["S", "4c", 0.1216, 0.25, 0.3224], ["S", "4c", 0.378, 0.25, 0.5986]], "relaxed_in": "r²SCAN+rVV10", "starting_structure": "a measured one from the Crystallography Open Database"}, "values": {"band_gap_by_LC-ωPBE_in_eV": 5.97}, "notes_on_the_results": {"notes": ["Band gap (LC-ωPBE): 5.97 eV, indirect, from the zone-boundary point k = (0, 0, 0.5) to a point near k = (0.49, 0.47, 0.47). The least direct gap is 6.04 eV, at a point near k = (0.13, 0, 0). r²SCAN+rVV10's own gap is 0.98 eV, from Γ to a point near k = (0.49, 0.47, 0.47), and its least direct gap is 1.04 eV. Here k is in the reciprocal axes of the conventional cell."]}, "run_times": {"this_calculation": ["LC-ωPBE single point (16 atoms, 64 k-points): 3.0 min on 16 vCPUs (AMD EPYC).", "The DFT code, double-range-separated hybrid single point with band energies (16 atoms, 64 k-points, bands at 4 k-points): 3.8 min on 16 vCPUs (AMD EPYC).", "Together these used 1.8 vCPU-hours."]}}